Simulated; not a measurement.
{"film": "W", "face": "W(110)", "precursor": "WH2Cp2", "co_reactants": ["O3", "H2"], "abbreviations": {"CpH": "cyclopentadiene, C5H6", "Cp": "cyclopentadienyl, C5H5"}, "about": "A calculated cycle of thermal atomic layer deposition (ALD), in growth on one face of the film itself, so it says nothing of nucleation on another material. Its values are calculated, and use a measurement only where they say so. The precursor and the process may never have been tried, and volatility wasn't calculated. * marks an adsorbed species, (g) a gas and (s) a solid. Formulas show which atoms are joined, and no multiple bonds.", "caveat": "In rev-vdW-DF2's tests of this slab with Cl, CO and an adatom, a finer k-mesh than the energies' moved an energy of adsorption by up to 0.04 eV (2.1%), a wider cell (where the site was the same) by 0.010 eV (0.5%), and more held layers by 0.02 eV (0.8%), where the percentages are of those energies' mean size.", "series": ["Thermal ALD on W(110) with O3 and then H2, in which the metal's precursor changes", "Thermal ALD on W(110) from WH2Cp2, in which the co-reactant changes", "Thermal ALD from WH2Cp2 and O3 and then H2, in which the film or its face changes"], "conditions": "WH2Cp2 at 10 Pa for 2 s, then O3 at 100 Pa for 10 s, then H2 at 100 Pa for 10 s, each followed by 5 s in vacuum.", "method": {"slab": "The slab was cut from the crystal at rev-vdW-DF2's lattice (a = 3.172 Å), and is 6.7 Å thick, with its lowest 50% of atoms held.", "dft": "Plane-wave PAW DFT in our DFT code. Each adsorbed fragment and each step was calculated alone on a slab about 11 to 14 Å wide. Learned potentials proposed poses and paths, and rev-vdW-DF2 gave the structures and the adsorbates' harmonic vibrations. r²SCAN+rVV10, optB88-vdW and RPBE are single points on those. optB88-vdW is close kin to rev-vdW-DF2, so their agreement shows little. RPBE has no dispersion, and can leave a molecule unbound on those structures, which acts as a false barrier to its landing, so its kinetics means little for bulky precursors.", "network": "The steps were listed by rule: the loss of each ligand, the scissions of small fragments, chosen transfers of H and of ligands, and the ways to volatile products. A step outside that list may be faster. A metal complex or silane that any of our cycles doses is taken only in the pose in which it lands, even where a step makes it on the face. Some have a form that is lower by 0.2 to about 2 eV, so such a step can be far too slow. A larger ligand breaks down only by the one or two routes that a rough search with the learned potential PET-MAD found easiest, and takes H in one order. That choice matters: for one Ru precursor, adding other cycles' carbon fragments cut the growth 7 to 600 times, and the precursor's own deposition thousands of times.", "rates": "Harmonic transition-state theory, on the adsorbates' own modes less a saddle's lowest, with those under 50 cm⁻¹ raised to that, and ideal gases with their full entropy. There's no tunnelling, and equivalent paths count once. Diffusion and a molecule's landing in its adsorbed state are assumed to have no barrier. An atom joins or leaves a solid, with no barrier, as a bare adatom. On a flat face a lone one usually lies well above the solid, so the last ligand may leave more easily at a real step or island. A metal atom can also do so with one of the face's O, as at a kink, and in a further run with one halogen. Either can give etching, which may or may not be real. Where DFT's layers of a compound film's own elements, or of Al or Zn, gather into islands, atoms also pass straight between those and the solids, which can speed etching as well as growth, though a step's values are a lone adatom's. Other atoms first have to leave theirs.", "simulation": "Our own mean-field rate equations, with 15 sites a nm² and nothing fitted to measurements, ran from the clean face for up to 100 cycles. Residues can go on building up for thousands, so even a growth that isn't marked as still changing may later fall, or stop. By-products never return, one with a metal, Si or B but no C or H leaves no faster than its vapour pressure in that functional allows (where it isn't also a reactant, and the calculated solids and 100 Pa of O2 can make it up; RPBE's is often many powers of ten above the others', and can give false etching), and the face keeps its structure. In a cycle, residues stay on top and block the face, and a solid that their chemical potentials favour is only noted. The precursor was also run by itself, on the steps that all its cycles on this face share, and once more with its metal's carbides, nitrides, oxides and phosphides free to grow and one atomic layer of the film within reach. Any carbon of its own can also become graphite, with no barrier, in a third such run, and in no other. In those three its own O, and its N except on a nitride, are crowded as its other fragments are. No other solid has a surface of its own, so the model can miss the growth of an oxide that ends a real window. The cycles ended sooner only where they repeated exactly, or were very slow to integrate. Any others are marked as still changing if their deposit varied by over 5% plus 0.005 atoms a nm² in the last 30, unless they swing. A swing's mean can depend on the time steps. Bare foreign adatoms that are under 1e-20 a site name no solid, unless the face also holds islands of them, or bare carbon chains.", "crowding": "A fragment's binding weakens as in DFT's layers of it, or of one with the same two or more atoms other than H, and steeply beyond the densest, which a small cell can make too sharp for a large ligand. Any other, and NH3, is raised by the layer's spreading pressure times its van der Waals footprint, and if it's volatile by at most its binding. Any attraction in DFT's layers is left out, unless single atoms gather into islands. A gas with a calculated vapour pressure counts as volatile above 1e-4 Pa, a sharp switch that can itself start or stop the growth. Only this cycle's own layers lend their curves, so another cycle on this face may crowd the same fragment differently. A molecule that may lie on top of the layer takes almost no room, so one that evaporates slowly can pile up past a layer. A metal complex's saddle is raised as its reactants are, and any other by the mean of its two sides. There are no hydrogen bonds between unlike species, so NH3 and H2O are hindered too much. In 5678 of our rev-vdW-DF2 calculations of a fragment or a saddle in a layer of another, made after this rule was chosen, the mean rise was 0.52 eV, and 0.80 eV by this rule, whose mean error was 0.50 eV (77% of the rises' mean size). 40% of those layers were of O, CO, Cl or F, and 75% on pure metals. A full layer can jam, since a step's products need their whole size in it, which can give a false lack of growth. Growth can be very sensitive to those sizes: making one residue 7% smaller cut one cycle's a hundredfold, and giving fragments that differ only in H their own sizes, in place of one, moved some onsets by over 200 K, in several functionals alike. The model also assumes that H crowds only H, that bare metal atoms crowd only each other, that a co-reactant's own O, N, halogen, Si, B, Al or Zn species crowd only each other (but for O beside a halide or oxide precursor), and that all the rest crowd each other. In DFT's layers those groups do crowd each other. The assumption stands in for a real layer's defects and for reactions on top of it, so the groups' amounts can add up to more than a real face holds. One further run has a single group. Where a layer was calculated in two cells, and its lone fragment binds more strongly in the wider one than in the narrower, that gain is left out, as is any smaller repulsion."}, "checks_against_measurements": ["This model missed our pass mark against published processes (70% of each outcome right, and temperatures within 50 K, better than guessing their median and 75% in order). So did an earlier version, whose cases guided its changes. It ran at its own doses, on flat faces, and is fitted to no case, but wasn't built blind to any. Growth counted, self-limited or not, at any temperature that the paper tried, unless one foreign solid stayed favoured. The figures are rev-vdW-DF2's. Its new cases are too few for a pass. Of 6 processes that grew the metal, it grew it in 3, but all of those are just old cases with one more dose. In 6 that grew an oxide or a nitride, it grew no metal, but nothing else either. For 7 precursors, its temperatures of decomposition were a mean 219 K from the published ones (42% of the absolute temperature; +162 K with its sign), or 120 K (23%; +40 K) if their carbon can become graphite, against 85 K for guessing their median. Many of the published ones are only upper bounds, and one is disputed. On the old cases, which are no test of the changes, it grew the metal in 19 of the 24 that did (RPBE in 4, and rev-vdW-DF2 in 2 if every adsorbate crowds every other), and wrongly in 3 of the 11 that didn't. It was off by 78 K (16%; +58 K) in 18 lowest reported temperatures of growth, against 47 K for guessing, and by 267 K (50%; +255 K) in 8 of decomposition, or 126 K (24%; +37 K) with graphite, against 86 K. Temperatures outside 50 to 650 °C count as those ends, and without graphite 9 of the 15 precursors didn't decompose below 650 °C. Most of the processes that grew the metal burn the ligands of Ru, Rh or Ir, and none confirms the model's growth from a chloride, or of a silicide or an aluminide.", "The model also missed our pass mark on published processes for Co, Cu, Ni, Pt, W and four nitrides, with no silicide or aluminide among them. They were listed beforehand, but the model was then changed after runs on closely related cycles, and a few weren't calculated. In rev-vdW-DF2 it grew the metal in 13 of 15 that did (7 if every adsorbate crowds every other, and 4 in RPBE), though two of those were only a Cu precursor's own decomposition. The count stayed at 13 until more of nitrogen's steps were added, which made it 14, but that came after these results had been seen, so the gain is no test. It grew the metal in just 2 of 12 more that had been set aside as poorer tests. It grew a conducting nitride in 2 of 10 that did, and only from 450 °C. Of 28 that gave an oxide, another nitride or nothing, it wrongly grew the conductor in 11 (4 with that crowding), and nothing in 14. With O₂ or O₃ as the only co-reactant, all 12 processes of Co, Cu, Ni and W really gave oxides, but it gave the metal in 7. It was off by a mean 122 K (23% of the absolute temperature; +89 K with its sign) in 11 lowest reported temperatures of growth, most of all on the nitrides, against 79 K for guessing their median. In 11 temperatures of decomposition, many only bounds and none on Cu or Ni, it was off by 264 K (51%; +264 K), or 135 K (26%; +84 K) with graphite, against 66 K. Those figures count as 650 °C the 2 that didn't grow below that, and the 7 that didn't decompose (1 with graphite).", "Against the tabulated enthalpies of 26 whole reactions of 12 precursors (halides, carbonyls and RuO₄), for each molecule of precursor, the mean absolute error was 1.57 eV (47% of the mean size) in rev-vdW-DF2, 1.59 (47%) in r²SCAN+rVV10, 1.94 (57%) in optB88-vdW and 1.76 (52%) in RPBE. Every one was too far uphill in every method, so the methods' spread doesn't show this error. VASP repeated three of them in all but RPBE, and was a further 0.05 to 0.36 eV uphill (2% to 13% of the error). In rev-vdW-DF2, 93 differences between them of over 0.3 eV (5.1 on average) were 15% off, and 95% had the right sign. So rev-vdW-DF2 missed our pass mark (0.5 eV and 15%). For 3 that burn two precursors' ligands, the mean absolute error was 5.53 eV (8.9% of the mean size) in rev-vdW-DF2, 4.46 (7.1%) in r²SCAN+rVV10, 5.67 (9.1%) in optB88-vdW and 4.88 (7.8%) in RPBE. So rev-vdW-DF2 missed our pass mark (the same).", "Against 15 barriers of small molecules on Ru, Rh, Ir and NiAl, derived from measurements (three are those of functionals that match molecular beams, one of them RPBE), the mean absolute error was 0.41 eV (46% of the mean size) in rev-vdW-DF2, 0.50 (55%) in r²SCAN+rVV10, 0.35 (39%) in optB88-vdW and 0.16 (18%) in RPBE. On average rev-vdW-DF2 put the 7 from the gas 0.56 eV (77%) too low, the 5 splittings on the surface 0.29 eV (31%) too low and the 3 recombinations 0.28 eV (22%) too high. In rev-vdW-DF2, 29 differences between them of over 0.2 eV (0.87 on average) were 58% off, and 86% had the right sign. So rev-vdW-DF2 missed our pass mark (0.2 eV and 25%, with differences under 50% off and 85% right in sign). RPBE met it. Trends between faces are barely tested. No measured case had a halogen, a precursor or a large ligand, or was on Mo or a silicide.", "Against 9 binding energies of H, O and small molecules on Ru, Rh and Ir, derived from measurements, the mean absolute error was 0.33 eV (29% of the mean size) in rev-vdW-DF2, 0.49 (43%) in r²SCAN+rVV10, 0.33 (29%) in optB88-vdW and 0.29 (25%) in RPBE. In rev-vdW-DF2, all of them were too strong. RPBE's error is mostly that of NH₃ and two alkanes, which it binds too weakly or not at all. In rev-vdW-DF2, 7 differences between them of over 0.2 eV (0.61 on average) were 25% off, and 100% had the right sign. So rev-vdW-DF2 missed our pass mark (0.2 eV and 25%, with differences under 50% off and 85% right in sign). Trends between faces are barely tested. No measured case had a halogen, a precursor or a large ligand, or was on Mo or a compound."], "this_network": {"fragments": 79, "steps": {"with a saddle": 141, "with no saddle on their lowest proposed path": 2, "with an estimated top": 1, "dropped, since a fragment of theirs falls apart by itself": 1, "left out for want of a value": 2}, "layers": 12, "left_out": ["WH* + H* → W* + H2*", "WH2* + H* → WH* + H2*"]}, "how_steps_are_given": "Each functional's list is the reaction energy and the barrier (electronic, in eV), and log10 of the rate constant per second at 200, 300 and 400 °C. All are for the bare face, and count from reactants that lie apart, so crowding changes them. A rate is the constant times each reactant's coverage, and a landing's is for one site at its dose's pressure. The bonds and the prefactor are rev-vdW-DF2's, and the prefactor goes with the electronic barrier at 300 °C. The lists of fastest steps rank only scissions, chosen transfers and desorption, and not additions or most other reverse steps, which may be faster.", "cycle": {"simulation": "rev-vdW-DF2's at 350 °C", "outcome": "self-limited growth", "its last cycle's balance for each W atom, to two figures, without traces but with side reactions, which an endless supply of gas can make huge": "WH2Cp2(g) + 9.4e+06 O3(g) → W(s) + 9.9 CO2(g) + 0.067 CO(g) + 2.7 H2(g) + 1.4e+07 O2(g) + 3.3 H2O(g)", "route": "One closed route along that cycle's net flows, for one unit of W. Others run beside it, so its net reaction needn't be the balance. On balance this route takes up no H2.", "net": {"reaction": "WH2Cp2(g) + 26 O3(g) → W(s) + 10 CO2(g) + 26 O2(g) + 6 H2O(g)", "electronic energy, and free energy at 200, 300 and 400 °C with each gas at 1 bar, in eV": {"rev-vdW-DF2": [-89.52, -99.32, -101.5, -103.62], "r²SCAN+rVV10": [-101.88, -111.67, -113.85, -115.97], "optB88-vdW": [-90.9, -100.69, -102.87, -104.99], "RPBE": [-93.18, -102.97, -105.15, -107.27]}, "agreement": "The functionals agree on the sign at 300 °C, where they differ by up to 12.35 eV, or 12% of its mean size.", "by_other_methods": {"about": "Enthalpy at 298 K, partly from measurement. The gases and the solid's free atoms are in each method, in Gaussians, with rev-vdW-DF2's vibrations. The atoms condense by their elements' measured enthalpies of sublimation (CRC Handbook, 2000), and a compound forms from its elements in rev-vdW-DF2. It has no spin–orbit coupling, whose lowering of a heavy atom would put deposition further downhill. No rate or simulation uses it. Against the tabulated enthalpies of 12 reductions of gaseous halides and oxides by H₂, the mean absolute error was 0.46 eV (20% of the mean size) in ωB97M-V, 0.55 (23%) in ωB97M(2) and 0.35 (15%) in CCSD(T). So ωB97M-V missed our pass mark (0.5 eV and 15%). On the 26 reactions by which the slabs' methods were checked, the mean absolute error was 0.72 eV (21% of the mean size) in ωB97M-V, 0.85 (25%) in ωB97M(2) and 0.32 (9.4%) in CCSD(T). On the 3 that burn ligands, the mean absolute error was 1.68 eV (2.7% of the mean size) in ωB97M-V, 1.68 (2.7%) in ωB97M(2) and 0.32 (2.1%) in CCSD(T) (on the 1 that gave a value). No scored case had Rh or Ir.", "enthalpy_at_25_°C_eV": {"CCSD(T)": -98.95, "ωB97M-V": -106.87, "ωB97M(2)": -105.24}}}, "doses": [{"dose": "WH2Cp2", "sum": "WH2Cp2(g) → W(s) + 6 H2(g) + 5 C2*", "steps": [{"step": "WH2Cp2(g) → WH2Cp2*", "rev-vdW-DF2": [-5.02, 0.0, 3.7, 3.6, 3.6], "r²SCAN+rVV10": [-5.53, 0.0, 3.7, 3.6, 3.6], "optB88-vdW": [-4.8, 0.0, 3.7, 3.6, 3.6], "RPBE": [-2.82, 0.0, 3.7, 3.6, 3.6]}, {"step": "WH2Cp2* → WHCp2* + H*", "rev-vdW-DF2": [-0.16, 0.25, 11.5, 11.9, 12.2], "r²SCAN+rVV10": [-0.29, 0.2, 12.0, 12.3, 12.5], "optB88-vdW": [-0.1, 0.3, 11.0, 11.5, 11.8], "RPBE": [-0.23, 0.23, 11.7, 12.1, 12.3], "bonds_at_the_saddle": "W–H 2.35 Å", "log10_prefactor": 14.1}, {"step": "WHCp2* → WCp2* + H*", "rev-vdW-DF2": [-0.19, 0.14, 12.1, 12.2, 12.4], "r²SCAN+rVV10": [-0.31, 0.14, 12.1, 12.3, 12.4], "optB88-vdW": [-0.13, 0.18, 11.6, 11.9, 12.0], "RPBE": [-0.13, 0.25, 11.0, 11.3, 11.6], "bonds_at_the_saddle": "W–H 2.36 Å", "log10_prefactor": 13.5}, {"step": "WCp2* → W(cyclo[CCHCHCHCH])(Cp)* + H*", "rev-vdW-DF2": [-0.73, 0.35, 10.6, 11.0, 11.3], "r²SCAN+rVV10": [-0.8, 0.35, 10.6, 11.0, 11.3], "optB88-vdW": [-0.79, 0.42, 9.8, 10.4, 10.8], "RPBE": [-0.84, 0.43, 9.7, 10.3, 10.7], "bonds_at_the_saddle": "C–H 1.53 Å", "log10_prefactor": 14.1}, {"step": "W(cyclo[CCHCHCHCH])(Cp)* → W(Cp)* + cyclo[CCHCHCHCH]*", "rev-vdW-DF2": [0.56, 0.95, 3.0, 4.7, 6.0], "r²SCAN+rVV10": [0.37, 1.03, 2.1, 4.0, 5.3], "optB88-vdW": [0.55, 0.93, 3.2, 4.9, 6.1], "RPBE": [0.27, 0.86, 3.9, 5.5, 6.6], "bonds_at_the_saddle": "W–C 3.32 Å", "log10_prefactor": 13.1}, {"step": "W(Cp)* → W* + (Cp)*", "note": "Its lowest proposed path only rose, with no saddle, so the barrier is a lower bound for that path.", "rev-vdW-DF2": [-0.06, 0.13, 11.3, 11.3, 11.3], "r²SCAN+rVV10": [-0.09, 0.14, 11.2, 11.2, 11.2], "optB88-vdW": [0.12, 0.33, 9.1, 9.5, 9.8], "RPBE": [0.57, 0.87, 3.4, 4.8, 5.8], "log10_prefactor": 12.4}, {"step": "(Cp)* → CHCHCHCHCH*", "rev-vdW-DF2": [-0.74, 0.48, 8.3, 9.1, 9.6], "r²SCAN+rVV10": [-0.9, 0.47, 8.3, 9.1, 9.6], "optB88-vdW": [-0.66, 0.5, 8.0, 8.9, 9.5], "RPBE": [-0.61, 0.5, 8.0, 8.8, 9.4], "bonds_at_the_saddle": "C–C 1.98 Å", "log10_prefactor": 13.2}, {"step": "cyclo[CCHCHCHCH]* → CHCHCHCHC*", "rev-vdW-DF2": [-1.03, 0.41, 9.3, 10.0, 10.5], "r²SCAN+rVV10": [-1.13, 0.45, 8.9, 9.7, 10.2], "optB88-vdW": [-1.03, 0.42, 9.2, 9.9, 10.4], "RPBE": [-1.02, 0.42, 9.2, 9.9, 10.4], "bonds_at_the_saddle": "C–C 1.94 Å", "log10_prefactor": 13.6}, {"step": "CHCHCHCHCH* → CHCHCHCHC* + H*", "rev-vdW-DF2": [-0.57, 0.38, 9.8, 10.5, 10.9], "r²SCAN+rVV10": [-0.68, 0.43, 9.3, 10.1, 10.6], "optB88-vdW": [-0.63, 0.35, 10.2, 10.8, 11.2], "RPBE": [-0.68, 0.33, 10.4, 10.9, 11.3], "bonds_at_the_saddle": "C–H 1.54 Å", "log10_prefactor": 13.8}, {"step": "CHCHCHCHC* → CHCCHCHC* + H*", "times": "2", "rev-vdW-DF2": [-0.84, 0.3, 10.7, 11.1, 11.3], "r²SCAN+rVV10": [-1.01, 0.26, 11.1, 11.4, 11.6], "optB88-vdW": [-0.77, 0.37, 9.9, 10.4, 10.8], "RPBE": [-0.81, 0.38, 9.8, 10.3, 10.7], "bonds_at_the_saddle": "C–H 1.42 Å", "log10_prefactor": 13.7}, {"step": "CHCCHCHC* → CCHCHC* + CH*", "times": "2", "rev-vdW-DF2": [-0.34, 0.93, 4.2, 5.8, 7.0], "r²SCAN+rVV10": [-0.53, 0.94, 4.1, 5.8, 6.9], "optB88-vdW": [-0.33, 0.95, 4.0, 5.7, 6.9], "RPBE": [-0.42, 0.95, 4.0, 5.7, 6.9], "bonds_at_the_saddle": "C–C 2.03 Å", "log10_prefactor": 14.0}, {"step": "CCHCHC* → CCHCC* + H*", "times": "2", "rev-vdW-DF2": [-0.03, 0.98, 3.6, 5.2, 6.4], "r²SCAN+rVV10": [-0.11, 1.03, 3.1, 4.8, 6.0], "optB88-vdW": [0.05, 1.07, 2.7, 4.5, 5.7], "RPBE": [0.05, 1.08, 2.6, 4.4, 5.6], "bonds_at_the_saddle": "C–H 1.41 Å", "log10_prefactor": 13.9}, {"step": "CCHCC* → CHC* + C2*", "times": "2", "rev-vdW-DF2": [-1.31, 0.26, 10.4, 10.8, 11.1], "r²SCAN+rVV10": [-1.62, 0.16, 11.5, 11.7, 11.9], "optB88-vdW": [-1.29, 0.31, 9.8, 10.4, 10.7], "RPBE": [-1.33, 0.33, 9.7, 10.2, 10.6], "bonds_at_the_saddle": "C–C 1.80 Å", "log10_prefactor": 13.1}, {"step": "CHC* → C2* + H*", "times": "2", "rev-vdW-DF2": [-0.15, 1.0, 3.8, 5.5, 6.7], "r²SCAN+rVV10": [-0.28, 1.04, 3.5, 5.2, 6.4], "optB88-vdW": [-0.13, 1.04, 3.5, 5.2, 6.4], "RPBE": [-0.12, 1.08, 3.0, 4.9, 6.1], "bonds_at_the_saddle": "C–H 1.61 Å", "log10_prefactor": 14.3}, {"step": "CH* → C* + H*", "times": "2", "rev-vdW-DF2": [0.11, 1.28, 0.6, 2.8, 4.4], "r²SCAN+rVV10": [0.01, 1.27, 0.7, 2.9, 4.4], "optB88-vdW": [0.17, 1.33, 0.1, 2.3, 4.0], "RPBE": [0.25, 1.32, 0.2, 2.5, 4.1], "bonds_at_the_saddle": "C–H 1.58 Å", "log10_prefactor": 14.1}, {"step": "2 C* → C2*", "rev-vdW-DF2": [-0.17, 1.71, -4.8, -1.7, 0.5], "r²SCAN+rVV10": [-0.07, 1.87, -6.5, -3.1, -0.7], "optB88-vdW": [-0.24, 1.65, -4.1, -1.1, 1.0], "RPBE": [-0.37, 1.5, -2.5, 0.2, 2.2], "bonds_at_the_saddle": "C–C 2.04 Å", "log10_prefactor": 13.4}, {"step": "2 H* → H2*", "times": "6", "rev-vdW-DF2": [1.03, 1.07, 2.5, 4.6, 6.0], "r²SCAN+rVV10": [1.21, 1.23, 0.6, 3.0, 4.8], "optB88-vdW": [1.0, 1.05, 2.8, 4.7, 6.1], "RPBE": [1.01, 1.06, 2.7, 4.7, 6.1], "bonds_at_the_saddle": "H–H 1.05 Å", "log10_prefactor": 14.0}, {"step": "H2* → H2(g)", "times": "6", "rev-vdW-DF2": [0.43, 0.43, 10.3, 11.0, 11.5], "r²SCAN+rVV10": [0.58, 0.58, 8.8, 9.7, 10.4], "optB88-vdW": [0.37, 0.37, 11.0, 11.5, 11.9], "RPBE": [0.25, 0.25, 12.2, 12.6, 12.8], "log10_prefactor": 14.8}, {"step": "W* → W(s)", "reaction_energy_eV": {"rev-vdW-DF2": -1.3, "r²SCAN+rVV10": -1.36, "optB88-vdW": -1.22, "RPBE": -1.2}}]}, {"dose": "O3", "sum": "26 O3(g) + 5 C2* → 10 CO2(g) + 26 O2(g) + 6 O*", "steps": [{"step": "O3(g) → O2* + O*", "times": "26", "note": "No minimum was found for O3*, whose pieces stand for it.", "rev-vdW-DF2": [-7.22, 0.0, 5.1, 5.0, 5.0], "r²SCAN+rVV10": [-7.71, 0.0, 5.1, 5.0, 5.0], "optB88-vdW": [-7.33, 0.0, 5.1, 5.0, 5.0], "RPBE": [-6.45, 0.0, 5.1, 5.0, 5.0]}, {"step": "C2* + O* → CCO*", "times": "5", "rev-vdW-DF2": [2.29, 2.89, -17.4, -12.1, -8.3], "r²SCAN+rVV10": [2.57, 3.2, -20.7, -14.8, -10.6], "optB88-vdW": [2.31, 2.9, -17.4, -12.1, -8.3], "RPBE": [2.12, 2.87, -17.2, -11.9, -8.1], "bonds_at_the_saddle": "C–O 1.58 Å", "log10_prefactor": 13.4}, {"step": "CCO* → CO* + C*", "times": "5", "rev-vdW-DF2": [-0.27, 0.83, 4.9, 6.5, 7.6], "r²SCAN+rVV10": [-0.43, 0.89, 4.3, 6.0, 7.1], "optB88-vdW": [-0.26, 0.77, 5.6, 7.0, 8.0], "RPBE": [-0.22, 0.62, 7.2, 8.3, 9.2], "bonds_at_the_saddle": "C–C 1.76 Å", "log10_prefactor": 13.8}, {"step": "O2* → O2(g)", "times": "26", "rev-vdW-DF2": [1.62, 1.62, -0.9, 2.0, 4.0], "r²SCAN+rVV10": [1.41, 1.41, 1.3, 3.8, 5.5], "optB88-vdW": [1.65, 1.65, -1.2, 1.7, 3.7], "RPBE": [1.17, 1.17, 3.9, 5.9, 7.3], "log10_prefactor": 16.2}, {"step": "C* + O* → CO*", "times": "5", "rev-vdW-DF2": [1.85, 2.49, -13.0, -8.4, -5.2], "r²SCAN+rVV10": [2.06, 2.76, -15.9, -10.8, -7.2], "optB88-vdW": [1.81, 2.45, -12.6, -8.0, -4.9], "RPBE": [1.53, 2.36, -11.6, -7.2, -4.2], "bonds_at_the_saddle": "C–O 1.88 Å", "log10_prefactor": 13.5}, {"step": "CO* + O* → CO2*", "times": "10", "rev-vdW-DF2": [1.52, 1.69, -5.3, -2.2, 0.0], "r²SCAN+rVV10": [1.7, 1.89, -7.4, -3.9, -1.4], "optB88-vdW": [1.53, 1.68, -5.2, -2.1, 0.1], "RPBE": [1.56, 1.71, -5.5, -2.4, -0.1], "bonds_at_the_saddle": "C–O 1.69 Å", "log10_prefactor": 12.7}, {"step": "CO2* → CO2(g)", "times": "10", "rev-vdW-DF2": [1.63, 1.63, -0.7, 2.3, 4.4], "r²SCAN+rVV10": [1.89, 1.89, -3.5, 0.0, 2.4], "optB88-vdW": [1.58, 1.58, -0.2, 2.7, 4.7], "RPBE": [0.7, 0.7, 9.2, 10.4, 11.3], "log10_prefactor": 16.6}]}, {"dose": "H2", "sum": "6 H2(g) + 6 O* → 6 H2O(g)", "steps": [{"step": "H2(g) → H2*", "times": "6", "rev-vdW-DF2": [-0.43, 0.0, 5.8, 5.7, 5.7], "r²SCAN+rVV10": [-0.58, 0.0, 5.8, 5.7, 5.7], "optB88-vdW": [-0.37, 0.0, 5.8, 5.7, 5.7], "RPBE": [-0.25, 0.0, 5.8, 5.7, 5.7]}, {"step": "H2* → 2 H*", "times": "6", "rev-vdW-DF2": [-1.03, 0.04, 13.0, 13.1, 13.0], "r²SCAN+rVV10": [-1.21, 0.02, 13.0, 13.1, 13.1], "optB88-vdW": [-1.0, 0.06, 12.9, 12.9, 12.9], "RPBE": [-1.01, 0.05, 13.0, 13.0, 13.0], "bonds_at_the_saddle": "H–H 1.05 Å", "log10_prefactor": 13.4}, {"step": "H* + O* → OH*", "times": "6", "rev-vdW-DF2": [1.28, 1.82, -5.5, -2.1, 0.2], "r²SCAN+rVV10": [1.41, 1.96, -6.9, -3.3, -0.8], "optB88-vdW": [1.27, 1.85, -5.8, -2.4, 0.0], "RPBE": [1.29, 1.79, -5.1, -1.8, 0.5], "bonds_at_the_saddle": "O–H 1.16 Å", "log10_prefactor": 13.9}, {"step": "OH* + H* → H2O*", "times": "6", "rev-vdW-DF2": [1.32, 1.77, -4.9, -1.6, 0.7], "r²SCAN+rVV10": [1.53, 1.97, -6.9, -3.3, -0.8], "optB88-vdW": [1.3, 1.81, -5.2, -1.9, 0.4], "RPBE": [1.08, 1.69, -4.0, -0.9, 1.3], "bonds_at_the_saddle": "O–H 1.18 Å", "log10_prefactor": 14.0}, {"step": "H2O* → H2O(g)", "times": "6", "rev-vdW-DF2": [0.72, 0.72, 8.2, 9.3, 10.1], "r²SCAN+rVV10": [0.86, 0.86, 6.7, 8.2, 9.1], "optB88-vdW": [0.72, 0.72, 8.2, 9.4, 10.1], "RPBE": [0.33, 0.33, 12.4, 12.8, 13.1], "log10_prefactor": 15.7}]}]}, "competing_reactions": {"fastest_steps_of_each_reactant_and_ligand": {"WH2Cp2*": [{"step": "WH2Cp2* → WHCp2* + H*", "values": "as above"}, {"step": "WH2Cp2* → WH2(Cp)* + (Cp)*", "rev-vdW-DF2": [-0.29, 0.46, 8.0, 8.8, 9.4], "r²SCAN+rVV10": [-0.49, 0.41, 8.6, 9.4, 9.8], "optB88-vdW": [-0.3, 0.52, 7.5, 8.4, 9.0], "RPBE": [-0.63, 0.4, 8.7, 9.4, 9.9], "bonds_at_the_saddle": "W–C 2.75 Å", "log10_prefactor": 12.9}, {"step": "WH2Cp2* → WH2(cyclo[CCHCHCHCH])(Cp)* + H*", "rev-vdW-DF2": [-0.81, 0.75, 6.8, 8.0, 8.8], "r²SCAN+rVV10": [-0.9, 0.83, 6.0, 7.3, 8.3], "optB88-vdW": [-0.81, 0.79, 6.4, 7.7, 8.6], "RPBE": [-0.84, 0.8, 6.3, 7.6, 8.5], "bonds_at_the_saddle": "C–H 1.69 Å", "log10_prefactor": 14.6}, {"step": "WH2Cp2* → WH2Cp2(g)", "rev-vdW-DF2": [5.02, 5.02, -36.2, -26.7, -20.1], "r²SCAN+rVV10": [5.53, 5.53, -41.6, -31.2, -24.0], "optB88-vdW": [4.8, 4.8, -33.9, -24.9, -18.5], "RPBE": [2.82, 2.82, -12.7, -7.4, -3.7], "log10_prefactor": 17.4}], "H2*": [{"step": "H2* → 2 H*", "values": "as above"}, {"step": "H2* → H2(g)", "values": "as above"}], "(Cp)*": [{"step": "(Cp)* → CHCHCHCHCH*", "values": "as above"}, {"step": "(Cp)* → cyclo[CCHCHCHCH]* + H*", "rev-vdW-DF2": [-0.29, 0.91, 5.3, 6.8, 7.8], "r²SCAN+rVV10": [-0.45, 0.95, 4.9, 6.5, 7.5], "optB88-vdW": [-0.25, 0.95, 4.9, 6.5, 7.5], "RPBE": [-0.27, 0.94, 5.1, 6.6, 7.6], "bonds_at_the_saddle": "C–H 1.63 Å", "log10_prefactor": 14.8}, {"step": "(Cp)* + O* → cyclo[CCHCHCHCH]* + OH*", "rev-vdW-DF2": [1.0, 1.45, -1.2, 1.3, 3.1], "r²SCAN+rVV10": [0.96, 1.54, -2.0, 0.6, 2.5], "optB88-vdW": [1.02, 1.49, -1.6, 1.0, 2.8], "RPBE": [1.02, 1.51, -1.8, 0.8, 2.7], "bonds_at_the_saddle": "C–H 1.56 Å, H–O 1.15 Å", "log10_prefactor": 14.1}]}, "the_precursor_alone": {"about": "One dose and purge of the precursor on the clean face at 400 °C, in rev-vdW-DF2's simulation.", "gases_given_off_less_taken_up_per_nm2": {"H2(g)": 8.4, "WH2Cp2(g)": -1.6, "C2H2(g)": 0.051}, "left_on_each_nm2": {"C2*": 4.7, "CCHCC*": 1.3, "CHCCHCHC*": 0.13}, "one_of_its_routes": "WH2Cp2(g) → W(s) + 2 CCHCC* + 5 H2(g) + C2*", "steps": [{"step": "WH2Cp2(g) → WH2Cp2*", "values": "as above"}, {"step": "WH2Cp2* → WHCp2* + H*", "values": "as above"}, {"step": "WHCp2* → WCp2* + H*", "values": "as above"}, {"step": "WCp2* → W(cyclo[CCHCHCHCH])(Cp)* + H*", "values": "as above"}, {"step": "W(cyclo[CCHCHCHCH])(Cp)* → W(Cp)* + cyclo[CCHCHCHCH]*", "values": "as above"}, {"step": "W(Cp)* → W* + (Cp)*", "values": "as above"}, {"step": "(Cp)* → CHCHCHCHCH*", "values": "as above"}, {"step": "cyclo[CCHCHCHCH]* → CHCHCHCHC*", "values": "as above"}, {"step": "CHCHCHCHCH* → CHCHCHCHC* + H*", "values": "as above"}, {"step": "CHCHCHCHC* → CHCCHCHC* + H*", "times": "2", "values": "as above"}, {"step": "CHCCHCHC* → CCHCHC* + CH*", "times": "2", "values": "as above"}, {"step": "CCHCHC* → CCHCC* + H*", "times": "2", "values": "as above"}, {"step": "CH* → C* + H*", "times": "2", "values": "as above"}, {"step": "2 C* → C2*", "values": "as above"}, {"step": "2 H* → H2*", "times": "5", "values": "as above"}, {"step": "H2* → H2(g)", "times": "5", "values": "as above"}, {"step": "W* → W(s)", "values": "as above"}]}, "by_thermodynamics": {"about": "Each reactant's most favourable overall reaction by itself or with the film, whatever its rate, among the calculated solids and this network's gases, by rev-vdW-DF2's free energy at 300 °C.", "WH2Cp2": {"reaction": "9 W(s) + WH2Cp2(g) → 10 WC(s) + 6 H2(g)", "electronic energy, and free energy at 200, 300 and 400 °C with each gas at 1 bar, in eV": {"rev-vdW-DF2": [-6.65, -10.3, -10.79, -11.28], "r²SCAN+rVV10": [-6.09, -9.73, -10.22, -10.72], "optB88-vdW": [-6.27, -9.92, -10.41, -10.9], "RPBE": [-3.11, -6.76, -7.25, -7.74]}, "agreement": "The functionals agree on the sign at 300 °C, where they differ by up to 3.54 eV, or 37% of its mean size."}, "O3": {"reaction": "1.085 W(s) + O3(g) → 0.06383 W17O47(s)", "electronic energy, and free energy at 200, 300 and 400 °C with each gas at 1 bar, in eV": {"rev-vdW-DF2": [-10.59, -9.59, -9.39, -9.2], "r²SCAN+rVV10": [-11.29, -10.28, -10.08, -9.89], "optB88-vdW": [-11.06, -10.06, -9.86, -9.67], "RPBE": [-9.61, -8.6, -8.4, -8.21]}, "agreement": "The functionals agree on the sign at 300 °C, where they differ by up to 1.68 eV, or 18% of its mean size."}, "H2": "none"}, "decomposition_in_the_gas": {"method": "Single points in Gaussian bases in our DFT code, on PBE0-D3(BJ) structures, for the single steps that a search with the learned potential OrbMol-v2 found likeliest. Saddles have transition-state theory's rates, and bonds that break without one a ceiling, from rejoining at every collision. The rates are for 10 Pa of the vapour in 100 Pa of N2, and are forward ones alone, so less is lost where the products rejoin. Surfaces, chains and routes of several steps aren't counted, and can be far faster. Against 5 measured rates of silanes' and aluminium alkyls' eliminations at high pressure, the rates were off by a mean factor of 18.1 in ωB97M-V, 19.8 in PBE0-D3(BJ) and 86.0 in r²SCAN-D4. As free-energy barriers, in ωB97M-V, 8 differences between them of over 0.2 eV (0.68 on average) were 29% off, and 100% had the right sign. So ωB97M-V missed our pass mark (tenfold, with differences under 50% off and 85% right in sign). No transition metal's rate was checked, nor the slowing at low pressure. These rates aren't in the simulation.", "WH2Cp2": {"fastest_at_400_°C": "WH2Cp2 → WCp2 + H2", "doubts": ["Some of these results are doubtful; see the notes after them."], "log10 of a ceiling on the calculated channels' forward rate per second at 200, 300 and 400 °C": {"ωB97M-V": [0.0, 3.2, 5.3], "PBE0-D3(BJ)": [-0.8, 2.5, 4.8], "r²SCAN-D4": [-0.6, 2.7, 5.0], "ωB97M(2)": [-3.0, 0.8, 3.4], "CCSD(T)": [-1.4, 2.0, 4.4]}, "notes_on_the_results": {"doubts": ["The fastest channel, WH2Cp2 → WCp2 + H2, needs a change of spin, so its real rate may be lower by many powers of ten."]}}, "O3": {"fastest_at_400_°C": "O3 → O2 + O", "log10 of a ceiling on the calculated channels' forward rate per second at 200, 300 and 400 °C": {"ωB97M-V": [0.5, 1.8, 2.7], "PBE0-D3(BJ)": [0.5, 1.8, 2.7], "r²SCAN-D4": [-1.4, 0.2, 1.4], "ωB97M(2)": [0.3, 1.6, 2.5], "CCSD(T)": [-1.6, 0.1, 1.3]}}, "H2": {"fastest_at_400_°C": "H2 → 2 H", "log10 of a ceiling on the calculated channels' forward rate per second at 200, 300 and 400 °C": {"ωB97M-V": [-39.8, -31.6, -25.8], "PBE0-D3(BJ)": [-38.0, -30.1, -24.5], "r²SCAN-D4": [-39.4, -31.3, -25.6], "ωB97M(2)": [-39.8, -31.6, -25.8], "CCSD(T)": [-40.2, -31.9, -26.1]}}}}, "simulated_growth": {"about": "Simulated every 25 °C. Growth is the metal's atoms a nm² in the last cycle, and counts from 0.15. It's unlimited, as in chemical vapour deposition, if it's over 30 or if a dose of the precursor by itself still deposits over a quarter as much after 200 to 1,900 s of it, on the shared steps, which lack any traps or routes that this cycle's add. That deposit may then still be changing, by tenfold or more. What one reactant deposits otherwise is named at about that share, and etching is a net loss of the metal. Such rates assume an endless supply of gas. Self-limited growth needn't be saturated, since the cycle may clear the residues that stop a reactant by itself. A window is where growth is self-limited, the metal's share of the deposit is within 9 at.% of the film's, the precursor doesn't go on depositing with its residues, and no foreign solid is named. One is named only if it's favoured at the end of every dose (in unlimited growth, of the precursor's), among the elements and the incomplete set of compounds, nearly all binary, that were calculated. The face also has to hold over one atom a nm² of each of its foreign elements, even if only in whole ligands, so a solid may be favoured within a window too. Of several, the one that gains most for each of its atoms is named, though another may be more stable. All four functionals put every checked deposition from a halide, a carbonyl or RuO4 too far uphill, by about half of its enthalpy's mean size, so a lack of growth, or etching, may be false even where they agree.", "doubt": "As the precursor lands, a ligand already lets go of much of its hold on the metal, so its binding includes that, and its first barriers aren't those of the whole molecule. Whether a search finds such a form is partly chance, and can make similar precursors' binding differ by over 2 eV. The precursor's carbon has no sink in the model's main runs, so any that stays shuts the face, and limits the growth by assumption. A lack of deposition by the precursor alone, or a window's upper end, is therefore no sign that it's stable. In the other limit, if its carbon can also become graphite with no barrier, which may be too easy, the precursor alone first goes on depositing at 150 °C in rev-vdW-DF2. Only bare C atoms and chains become graphite, so any other fragments can jam the face, and delay that by over 100 K. Near or below the simulated amounts of O*, DFT's layers rebuild the face or react, so their saturation is unsure, and a real face may go on reacting. Whether rev-vdW-DF2 has a window rests on which adsorbates are assumed to crowd each other.", "rev-vdW-DF2": {"outcomes": {"50 to 225 °C": "no growth of W, with solid W17O47 favoured", "250 to 275 °C": "self-limited growth, with solid W17O47 favoured", "300 to 650 °C": "self-limited growth"}, "°C": [100, 150, 200, 250, 300, 350, 400], "W in a cycle": [0, 0, 0, 1.8, 1.7, 1.6, 1.6], "W from the precursor alone, with no sink for its carbon": [0, 0, 0, 0, 0, 0, 0], "W from the precursor alone, if its residues can form solids, and its carbon graphite, with no barrier": [0, 0.72, 2.1, 7.6, 89, 930, 7000], "C left in broken ligands by its first dose": [18, 18, 18, 17, 17, 16, 15], "at_225_°C_where_the_cycles_give_no_growth": {"left_on_each_nm2": {"O*": 19, "WO(Cp)*": 3.0, "H*": 0.35}, "most_limiting_step": "The face is still slowly filling with C, of which the doses remove less than they bring."}}, "r²SCAN+rVV10": {"outcomes": {"50 °C": "no growth of W, with solid W17O47 favoured", "75 °C": "no growth of W, with solid WO3 favoured", "100 to 275 °C": "no growth of W, with solid W17O47 favoured", "300 °C": "self-limited growth, with solid W17O47 favoured", "325 to 350 °C": "self-limited growth, with solid WO2 favoured", "375 to 650 °C": "self-limited growth"}, "°C": [100, 150, 200, 250, 300, 350, 400], "W in a cycle": [0, 0, 0, 0, 1.8, 1.7, 1.6], "W from the precursor alone, with no sink for its carbon": [0, 0, 0, 0, 0, 0, 0], "W from the precursor alone, if its residues can form solids, and its carbon graphite, with no barrier": [0, 0.017, 1.6, 3.0, 22, 220, 1900], "C left in broken ligands by its first dose": [15, 18, 18, 18, 17, 16, 16], "at_275_°C_where_the_cycles_give_no_growth": {"left_on_each_nm2": {"O*": 16, "H*": 3.2, "WO(Cp)*": 3.0}, "most_limiting_step": "H* + O* → OH*, in the dose and purge of H2. Its barrier on the bare face is 1.96 eV. Made ten times faster both ways, it raises the growth a few cycles later from 1.2e-05 to 1.8, the most of 38 tried that pile up no residue. Over the last 20 of 200 more cycles the mean growth is 1.8 with that haste, and 1.2e-05 without."}}, "optB88-vdW": {"outcomes": {"50 to 250 °C": "no growth of W, with solid W17O47 favoured", "275 °C": "self-limited growth, with solid W17O47 favoured", "300 to 650 °C": "self-limited growth"}, "°C": [100, 150, 200, 250, 300, 350, 400], "W in a cycle": [0, 0, 0, 0, 1.7, 1.6, 1.6], "W from the precursor alone, with no sink for its carbon": [0, 0, 0, 0, 0, 0, 0], "W from the precursor alone, if its residues can form solids, and its carbon graphite, with no barrier": [0, 0.89, 2.0, 6.6, 82, 880, 6200], "C left in broken ligands by its first dose": [18, 18, 18, 17, 17, 16, 16], "at_250_°C_where_the_cycles_give_no_growth": {"left_on_each_nm2": {"O*": 19, "WO(Cp)*": 3.0}}}, "RPBE": {"outcomes": {"50 to 125 °C": "no growth of W, with solid WO3 favoured", "150 °C": "self-limited growth, with solid W17O47 favoured", "175 °C": "no growth of W, with solid WO3 favoured", "200 to 300 °C": "self-limited growth, with solid W17O47 favoured", "325 to 650 °C": "self-limited growth"}, "°C": [100, 150, 200, 250, 300, 350, 400], "W in a cycle": [0, 1.1, 1.6, 1.6, 1.5, 1.4, 1.4], "W from the precursor alone, with no sink for its carbon": [0, 0, 0, 0, 0, 0, 0], "W from the precursor alone, if its residues can form solids, and its carbon graphite, with no barrier": [0.15, 2.3, 26, 450, 5000, 37000, 100000], "still_changing_in_the_last_cycle": "125 to 150 °C", "earlier_cycles_that_did_grow_where_the_last_doesn't,_if_ten_or_more": {"125 °C": 74, "175 °C": 65}, "C left in broken ligands by its first dose": [18, 18, 17, 16, 15, 14, 14], "at_125_°C_where_the_cycles_give_no_growth": {"left_on_each_nm2": {"O*": 15, "WO(Cp)*": 3.0, "H*": 2.7}}}, "rev-vdW-DF2, if every adsorbate crowds every other": {"50 to 125 °C": "no growth of W, with solid W17O47 favoured", "150 to 375 °C": "no growth of W, with solid C favoured", "400 to 650 °C": "no growth of W, with solid W17O47 favoured"}}, "one_simulated_cycle": {"about": "Cycle 3 of rev-vdW-DF2's simulation at 350 °C, on each nm². Only the largest amounts are given.", "doses": [{"dose": "WH2Cp2", "gases_given_off_less_taken_up": {"H2(g)": 8.3, "WH2Cp2(g)": -1.6, "CO(g)": 0.051, "C2H2(g)": 0.03}, "left_after_its_purge": {"O*": 14, "C2*": 4.3, "CCHCC*": 1.2, "CHCCHCHC*": 0.55}}, {"dose": "O3", "gases_given_off_less_taken_up": {"O2(g)": 23000000, "O3(g)": -15000000, "CO2(g)": 16, "H2(g)": 1.4, "CO(g)": 0.057}, "left_after_its_purge": {"O*": 19}}, {"dose": "H2", "gases_given_off_less_taken_up": {"H2(g)": -5.3, "H2O(g)": 5.3}, "left_after_its_purge": {"O*": 14}}]}, "simulated_window_up_to_400_°C": {"rev-vdW-DF2": "300 to 400 °C", "r²SCAN+rVV10": "375 to 400 °C", "optB88-vdW": "300 to 400 °C", "RPBE": "325 to 400 °C", "agreement": "All have one, and share 375 to 400 °C.", "rev-vdW-DF2, if every adsorbate crowds every other": "none", "rev-vdW-DF2, if the steps whose tops weren't found have no barrier": "300 to 400 °C", "what the precursor's own deposition leaves of each window if its carbon can also become graphite with no barrier": {"rev-vdW-DF2": "none", "r²SCAN+rVV10": "none", "optB88-vdW": "none", "RPBE": "none"}, "caveat": "Within rev-vdW-DF2's window, a long dose of the precursor by itself favours solid C. It might go on decomposing on that solid, which the model can't show, so a real window may end far lower.", "solids_within_a_cycle": "At 350 °C rev-vdW-DF2 favours solid C after WH2Cp2, by 1.41 eV an atom; and W17O47 after O3, by 1.85 eV an atom; and W17O47 after H2, by 0.49 eV an atom. The model keeps such atoms on top, for another dose to remove, so a real film may be less pure, or that solid.", "self-limited growth, without the window's other conditions": {"rev-vdW-DF2": "250 to 400 °C", "r²SCAN+rVV10": "300 to 400 °C", "optB88-vdW": "275 to 400 °C", "RPBE": "150 and 200 to 400 °C"}}}